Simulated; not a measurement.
{"formula": "CuInZrTe3", "space_group": "P2_1/m", "property": "electric field gradients and quadrupole couplings", "method": {"name": "r²SCAN+rVV10", "program": "dft", "known_error": "In our tests on 74 crystals, 83 quadrupole couplings of various elements lay typically 10% from the measured ones, and within 25% four times in five, though small ones can be far off."}, "notes": ["The gradients are for atoms at rest. Vzz is the tensor's principal value of largest size. A coupling is the size of eQVzz/h, for the isotope's tabulated quadrupole moment Q (Stone, IAEA, INDC(NDS)-0833, 2021). A site's number counts its element's sites in the structure's order.", "Spin–orbit coupling is left out, which can move the gradients at and beside In and Te. In our tests it moved some heavy elements' by next to nothing, and Bi's in Bi₂Se₃ by over half.", "The remaining notes are on the crystal's structure and ground state.", "r²SCAN+rVV10 puts Cu's and Ag's filled d levels too high, so such a compound's gap is typically 0.6 to 1.1 eV too narrow, and can close."], "values": {"sites": {"Cu": {"Vzz_1e21_V_per_m2": 1.81, "asymmetry": 0.01, "Vzz_axis": "at 23° to its shortest bond (to Te)", "isotope": "63Cu", "quadrupole_coupling_size_MHz": 9.61, "highest_NQR_line_MHz": 4.8}, "In": {"Vzz_1e21_V_per_m2": 4.6, "asymmetry": 0.16, "isotope": "115In", "quadrupole_coupling_size_MHz": 85.9, "highest_NQR_line_MHz": 14.3}, "Zr": {"Vzz_1e21_V_per_m2": -2.87, "asymmetry": 0.07, "isotope": "91Zr", "quadrupole_coupling_size_MHz": 12.2, "highest_NQR_line_MHz": 3.65}, "Te1": {"Vzz_1e21_V_per_m2": 14.1, "asymmetry": 0.13}, "Te2": {"Vzz_1e21_V_per_m2": -6.97, "asymmetry": 0.65}, "Te3": {"Vzz_1e21_V_per_m2": -12.2, "asymmetry": 0.56}}}, "structure": {"cell": {"a": 8.471, "b": 4.063, "c": 10.505, "beta": 110.49}, "sites": [["Cu", "2e", 0.0816, 0.25, 0.1032], ["In", "2e", 0.282, 0.25, 0.7973], ["Zr", "2e", 0.7093, 0.25, 0.6736], ["Te", "2e", 0.058, 0.25, 0.3442], ["Te", "2e", 0.5582, 0.25, 0.3698], ["Te", "2e", 0.7541, 0.25, 0.9518]], "relaxed_in": "r²SCAN+rVV10", "starting_structure": "a calculated one from the Alexandria database"}, "ground_state": {"method": "r²SCAN+rVV10", "program": "dft", "energy_above_hull_meV_per_atom": 67, "magnetic_order": "none"}, "notes_on_the_results": {"notes": ["By Löwdin's projections, Cu's d orbitals hold 9.78 electrons, and dxy + dx²−y² − (dxz + dyz)/2 − dz² is +0.04, with z along the axis of Vzz. These counts move charge from anions to cations, so they compare only between sites with like neighbours, and to about 0.03 electron. A positive imbalance makes Vzz more positive, but uneven p orbitals, which aren't counted, often outweigh it.", "The remaining notes are on the crystal's structure and ground state.", "Spin–orbit coupling takes the ground state's density of states at the Fermi level from 0.00 to 0.03 per eV per atom."]}, "run_times": {"this_property": ["r²SCAN+rVV10 single point with electric field gradients (12 atoms, 120 k-points): 14 s on 16 vCPUs (AMD EPYC).", "r²SCAN+rVV10 single point (12 atoms, 120 k-points): 16 s on 16 vCPUs (AMD EPYC).", "Together these used 8.0 vCPU-minutes."]}}